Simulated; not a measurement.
{"formula": "Hf5Al3", "space_group": "P6_3/mcm", "property": "magnetic ground state among collinear orders", "method": {"name": "r²SCAN", "program": "dft", "known_error": "On metals with no moment on V to Ni or in an f shell in our tests, it told rightly whether a magnet has a net moment or is an antiferromagnet in 4 of 7, gave moments to 7 of 18 that have no magnetic order, and made weak magnets' moments several times too large. Its competing phases and elements may have used one too. Put on one zero, their energies agreed within 0.13 meV per atom in nine of ten, but about one magnetic run in fifty ended in another state."}, "notes": ["The moments are spins alone, and a site's is that within a sphere whose radius is about 0.4 of its atom's shortest bond.", "A label such as Hf1 counts that element's sites, in the structure's order.", "The values with spin–orbit coupling rest on a further run, with no atom moved and the spins started along c. All the others leave it out.", "The polarisation is averaged over about 0.1 eV."], "caution": "Some of these results are doubtful; see the notes after them.", "values": {"magnetic_order": "ferromagnetic", "kind_of_order_is_decided_in_this_method": false, "net_moment_μB_per_formula_unit": 0.52, "magnetisation_T": 0.038, "site_moments_μB": {"Hf1": 0.11}, "spin_polarisation_at_fermi_level_percent": 4, "with_spin_orbit": {"net_spin_moment_μB_per_formula_unit": 0.35}, "without_it_on_the_same_k_points": {"net_spin_moment_μB_per_formula_unit": 0.42}, "list_of_orders": [{"order": "parallel spins", "energy_meV_per_magnetic_atom": -3.8}, {"order": "no moments", "energy_meV_per_magnetic_atom": 0}]}, "structure": {"cell": {"a": 8.088, "c": 5.683}, "sites": [["Hf", "4d", "1/3", "2/3", 0], ["Hf", "6g", 0.239, 0, 0.25], ["Al", "6g", 0.6037, 0, 0.25]], "relaxed_in": "r²SCAN", "starting_structure": "a calculated one from the Materials Project"}, "ground_state": {"method": "r²SCAN", "program": "dft", "energy_above_hull_meV_per_atom": 49}, "notes_on_the_results": {"notes": ["By their coarse meshes of k-points, the list's energies can be several meV off.", "Learned potentials relaxed some other structures of this formula and put them higher, and DFT didn't calculate them, so one may still be lower.", "The magnetic order is undecided, since the lowest states are too close to rank with confidence. One of them has no moments, and the values are for another. DFT often gives a metal weak moments that the real one lacks, so this one's may not be real.", "This is the lowest state found from eight collinear starts. The list's distances and energies, per magnetic atom, are from rougher runs with fewer k-points, on the structure relaxed from parallel spins. With the two compared states relaxed and with the full k-points, the best other state lies 2.4 meV per magnetic atom higher. The atoms that count as magnetic here are 2/5 of the Hf."]}}